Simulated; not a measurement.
{"formula": "Sc2RhAu", "space_group": "P4/mmm", "property": "electric field gradients and quadrupole couplings", "method": {"name": "r²SCAN", "program": "dft", "known_error": "These runs use's own PAW data, which differ from the ground state's."}, "notes": ["The gradients are for atoms at rest. Vzz is the tensor's principal value of largest size. A coupling is the size of eQVzz/h, for the isotope's tabulated quadrupole moment Q (Stone, IAEA, INDC(NDS)-0833, 2021).", "Spin–orbit coupling is left out, which can move the gradients at and beside Au. In our tests it moved some heavy elements' by next to nothing, and Bi's in Bi₂Se₃ by over half."], "caution": "Some of these results are doubtful; see the notes after them.", "values": {"sites": {"Sc": {"Vzz_1e21_V_per_m2": -0.82, "asymmetry": 0.02, "isotope": "45Sc", "quadrupole_coupling_size_MHz": 4.37, "highest_NQR_line_MHz": 0.935}, "Rh": {"Vzz_1e21_V_per_m2": -1.55, "asymmetry": 0.0}, "Au": {"Vzz_1e21_V_per_m2": 1.32, "asymmetry": 0.0, "Vzz_axis": "along c", "isotope": "197Au", "quadrupole_coupling_size_MHz": 17.5, "highest_NQR_line_MHz": 8.76}}}, "structure": {"cell": {"a": 4.697, "c": 3.263}, "sites": [["Sc", "2e", 0, 0.5, 0.5], ["Rh", "1a", 0, 0, 0], ["Au", "1c", 0.5, 0.5, 0]], "relaxed_in": "r²SCAN", "starting_structure": "a calculated one from the Alexandria database"}, "ground_state": {"method": "r²SCAN", "program": "dft", "energy_above_hull_meV_per_atom": 63, "magnetic_order": "none"}, "notes_on_the_results": {"notes": ["By Löwdin's projections in the DFT code, Au's d orbitals hold 9.57 electrons, and dxy + dx²−y² − (dxz + dyz)/2 − dz² is −0.01, with z along the axis of Vzz. These counts move charge from anions to cations, so they compare only between sites with like neighbours, and to about 0.03 electron. A positive imbalance makes Vzz more positive, but uneven p orbitals, which aren't counted, often outweigh it.", "The gradient at Au is less sure than the known error says. Those of linear gold(I) were 11 to 38% too small, and those of square-planar gold(III) up to 1.9 mm/s off, most of all where the measured one is near zero.", "At Sc and Rh, a coarser mesh of k-points may change the gradient by up to a quarter, or by 0.04 × 10²¹ V/m² where it is small."]}, "run_times": {"this_property": ["r²SCAN single point with electric field gradients (4 atoms, 13,872 k-points): 2.1 min on 4 vCPUs (Intel Xeon).", "r²SCAN single point with electric field gradients on a coarser k-mesh as a check (4 atoms, 5,408 k-points): 93 s on 4 vCPUs (Intel Xeon).", "r²SCAN single point (4 atoms, 2,744 k-points): 22 s on 4 vCPUs (Intel Xeon).", "Together these used 16 vCPU-minutes."]}}